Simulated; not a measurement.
{"formula": "Ga3AlSb4", "space_group": "P-43m", "property": "self-trapping of a carrier as a small polaron", "of": {"carrier": "electron"}, "method": {"name": "r²SCAN+rVV10 supercell at one k-point, searched from several distortions in PBEsol, with the carrier's self-interaction avoided by taking its energy from an orbital of the distorted, neutral cell and its forces from a run with a twentieth of it", "program": "VASP 6.6.1, with our DFT code for the permittivities", "known_error": "In 34 cases in oxides and halides, of which only three were free holes, it agreed with measurement on whether a carrier traps itself."}, "notes": ["A starting distortion around a single atom was calculated for Ga, and for no other element.", "The values leave out spin–orbit coupling.", "The remaining notes are on the crystal's structure and ground state.", "Without spin–orbit coupling, a narrow gap in r²SCAN+rVV10 of a compound of Sb, Te, Hg or Tl can be too wide as well as too narrow.", "With spin–orbit coupling a gap in r²SCAN+rVV10 is usually too narrow, so it needn't be nearer the real one than the gap without."], "values": {"trapping_energy_eV": 0.0}, "structure": {"cell": {"a": 6.119}, "sites": [["Ga", "3c", 0, 0.5, 0.5], ["Al", "1a", 0, 0, 0], ["Sb", "4e", 0.2507, 0.2507, 0.2507]], "relaxed_in": "r²SCAN+rVV10", "starting_structure": "an ordered model of a disordered alloy, made by putting other elements into a structure from the Materials Project or the Crystallography Open Database and relaxing it with the learned potential PET-OMat"}, "ground_state": {"method": "r²SCAN+rVV10", "program": "our DFT code", "energy_above_hull_meV_per_atom": 2, "magnetic_order": "none"}, "notes_on_the_results": {"notes": ["The supercell has 48 atoms, and its images lie 10.6 Å apart. In that cell, at one mean-value k-point, away from Γ, VASP relaxed one starting distortion with PBEsol, in which it never bound the electron, and then that one with r²SCAN+rVV10. In r²SCAN+rVV10, at that k-point, the undistorted cell's lowest empty orbital is 54% on Ga, 40% on Sb and 5% on Al, counting only what lies within spheres about the atoms, which would miss much of it if it is s-like.", "No self-trapped electron was found. From the likeliest starting structure it spread too far to count as localised in both functionals, even when the forces that it exerts on the atoms were artificially increased. So the trapping energy is given as 0. A large polaron, wider than the cell, isn't ruled out."]}, "run_times": {"this_property": ["Our DFT code, r²SCAN single point, 2 runs (8 atoms): 6 s (54 k-points) and 10 s (256 k-points) on 4 vCPUs (AMD EPYC).", "Our DFT code, r²SCAN single point with band energies, 2 runs (8 atoms, 5×5×5 k-mesh): 9 s (bands at 10 k-points) and 12 s (bands at 36 k-points) on 4 vCPUs (AMD EPYC).", "Our DFT code, r²SCAN DFPT Γ-point phonons, permittivity and Born charges with their ground state (8 atoms, 256 k-points, 256-point k-mesh for the density and further k-points of its own for the field's response): 49 s on 16 vCPUs (AMD EPYC)."]}}